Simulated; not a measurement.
{"formula": "Co3V2O8", "space_group": "Cmc2_1", "property": "electric field gradients and quadrupole couplings", "method": {"name": "r²SCAN+U (U = 2.3 eV on Co and 1 eV on V)", "program": "dft", "known_error": "In our tests on 74 crystals, none a known magnet or with a U, 83 quadrupole couplings lay typically 10% from the measured ones, but small ones can be far off, and in four salts with nearly degenerate d orbitals Fe's Mössbauer splittings were mostly 1.6 to 3 times too large."}, "notes": ["The gradients are for atoms at rest. Vzz is the tensor's principal value of largest size. A coupling is the size of eQVzz/h, for the isotope's tabulated quadrupole moment Q (Stone, IAEA, INDC(NDS)-0833, 2021). A site's number counts its element's sites in the structure's order.", "The gradients are those of the magnetic state, whose order, uneven filling of the orbitals or slight distortion can give a site a gradient or an asymmetry that the structure's symmetry forbids. Where it makes a site's atoms differ, the largest is given. An NQR line leaves out the hyperfine field of that order, which would split it.", "The remaining notes are on the crystal's structure and ground state.", "The crystal's structure is within 0.1 Å of space group Cmce.", "In our tests on oxides, the gap in r²SCAN with a U missed measured ones by 0.5 eV on average, and was about as often too wide as too narrow.", "r²SCAN+U can choose the wrong magnetic order, or give one to a crystal that really has none.", "With a U, an order of the d orbitals can distort a crystal far more than it really does."], "caution": "Some of these results are doubtful; see the notes after them.", "structure": {"cell": {"a": 6.023, "b": 11.518, "c": 8.294}, "sites": [["Co", "4a", 0, 0.2482, 0], ["Co", "8b", 0.2496, 0.3834, 0.2484], ["V", "4a", 0, 0.1273, 0.3815], ["V", "4a", 0, 0.3725, 0.6189], ["O", "4a", 0, 0.0003, 0.7745], ["O", "4a", 0, 0.2484, 0.247], ["O", "4a", 0, 0.2502, 0.7521], ["O", "4a", 0, 0.4983, 0.7294], ["O", "8b", 0.23, 0.3687, 0.4995], ["O", "8b", 0.2305, 0.1333, 0.5004]], "relaxed_in": "r²SCAN+U (U = 2.3 eV on Co and 1 eV on V)", "starting_structure": "a measured one from the Crystallography Open Database"}, "values": {"sites": {"Co1": {"Vzz_1e21_V_per_m2": 10.3, "asymmetry": 0.28, "isotope": "59Co", "quadrupole_coupling_size_MHz": 105, "highest_NQR_line_MHz": 22.2}, "Co2": {"Vzz_1e21_V_per_m2": 9.78, "asymmetry": 0.3, "isotope": "59Co", "quadrupole_coupling_size_MHz": 99.3, "highest_NQR_line_MHz": 21.1}, "V1": {"Vzz_1e21_V_per_m2": -1.59, "asymmetry": 0.83, "Vzz_axis": "towards a neighbouring O", "isotope": "51V", "quadrupole_coupling_size_MHz": 2.0, "highest_NQR_line_MHz": 0.397}, "V2": {"Vzz_1e21_V_per_m2": -1.42, "asymmetry": 0.68, "Vzz_axis": "at 63° to its shortest bond (to O)", "isotope": "51V", "quadrupole_coupling_size_MHz": 1.79, "highest_NQR_line_MHz": 0.365}, "O1": {"Vzz_1e21_V_per_m2": 3.34, "asymmetry": 0.6, "isotope": "17O", "quadrupole_coupling_size_MHz": 2.07, "highest_NQR_line_MHz": 0.584}, "O2": {"Vzz_1e21_V_per_m2": 4.12, "asymmetry": 0.07, "isotope": "17O", "quadrupole_coupling_size_MHz": 2.55, "highest_NQR_line_MHz": 0.765}, "O3": {"Vzz_1e21_V_per_m2": 3.88, "asymmetry": 0.03, "isotope": "17O", "quadrupole_coupling_size_MHz": 2.4, "highest_NQR_line_MHz": 0.721}, "O4": {"Vzz_1e21_V_per_m2": 3.35, "asymmetry": 0.69, "isotope": "17O", "quadrupole_coupling_size_MHz": 2.07, "highest_NQR_line_MHz": 0.578}, "O5": {"Vzz_1e21_V_per_m2": -3.42, "asymmetry": 0.97, "isotope": "17O", "quadrupole_coupling_size_MHz": 2.12, "highest_NQR_line_MHz": 0.562}, "O6": {"Vzz_1e21_V_per_m2": -3.51, "asymmetry": 0.94, "isotope": "17O", "quadrupole_coupling_size_MHz": 2.17, "highest_NQR_line_MHz": 0.58}}}, "ground_state": {"method": "r²SCAN+U", "program": "dft", "energy_above_hull_meV_per_atom": 0, "magnetic_order": "ferromagnetic"}, "notes_on_the_results": {"notes": ["By Löwdin's projections, V1's d orbitals hold 3.22 electrons, and dxy + dx²−y² − (dxz + dyz)/2 − dz² is −0.06, with z along the axis of Vzz; V2's d orbitals hold 3.22 electrons, and dxy + dx²−y² − (dxz + dyz)/2 − dz² is −0.06, with z along the axis of Vzz. These counts move charge from anions to cations, so they compare only between sites with like neighbours, and to about 0.03 electron. A positive imbalance makes Vzz more positive, but uneven p orbitals, which aren't counted, often outweigh it.", "Where the asymmetry is near 1, Vzz's sign and axis say little.", "The remaining notes are on the crystal's structure and ground state.", "The crystal's relaxation began in space group Cmce with 26 atoms in the primitive cell, and didn't keep that symmetry.", "The electrons with a U may settle in several states, and this is the lowest that a search found in this cell."]}, "run_times": {"this_property": ["r²SCAN+U single point with electric field gradients (26 atoms, 180 k-points, spin-polarised): 71 s on 16 vCPUs (AMD EPYC).", "r²SCAN+U single point (26 atoms, 180 k-points, spin-polarised): 1.8 min on 16 vCPUs (AMD EPYC).", "Together these used 48 vCPU-minutes."]}}